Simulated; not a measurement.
{"formula": "Sc12In3Sn", "space_group": "P4/mmm", "property": "electric field gradients and quadrupole couplings", "method": {"name": "r²SCAN", "program": "dft", "known_error": "In our tests on 74 crystals, none a known magnet or with a U, 83 quadrupole couplings lay typically 10% from the measured ones, but small ones can be far off, and in four salts with nearly degenerate d orbitals Fe's Mössbauer splittings were mostly 1.6 to 3 times too large."}, "notes": ["The gradients are for atoms at rest. Vzz is the tensor's principal value of largest size. A coupling is the size of eQVzz/h, for the isotope's tabulated quadrupole moment Q (Stone, IAEA, INDC(NDS)-0833, 2021). A site's number counts its element's sites in the structure's order.", "Spin–orbit coupling is left out, which can move the gradients at and beside In and Sn. In our tests it moved some heavy elements' by next to nothing, and Bi's in Bi₂Se₃ by over half.", "The gradients are those of the magnetic state, whose order, uneven filling of the orbitals or slight distortion can give a site a gradient or an asymmetry that the structure's symmetry forbids. Where it makes a site's atoms differ, the largest is given. An NQR line leaves out the hyperfine field of that order, which would split it.", "The remaining notes are on the crystal's structure and ground state.", "r²SCAN can give a metal moments that are too large, or that the real one lacks, and can choose the wrong order."], "caution": "Some of these results are doubtful; see the notes after them.", "values": {"sites": {"Sc1": {"Vzz_1e21_V_per_m2": -1.54, "asymmetry": 0.0, "isotope": "45Sc", "quadrupole_coupling_size_MHz": 8.2, "highest_NQR_line_MHz": 1.76}, "Sc2": {"Vzz_1e21_V_per_m2": -3.27, "asymmetry": 0.0, "isotope": "45Sc", "quadrupole_coupling_size_MHz": 17.4, "highest_NQR_line_MHz": 3.72}, "Sc3": {"Vzz_1e21_V_per_m2": -1.6, "asymmetry": 0.0, "isotope": "45Sc", "quadrupole_coupling_size_MHz": 8.52, "highest_NQR_line_MHz": 1.82}, "Sc4": {"Vzz_1e21_V_per_m2": -1.54, "asymmetry": 0.04, "isotope": "45Sc", "quadrupole_coupling_size_MHz": 8.18, "highest_NQR_line_MHz": 1.75}, "Sc5": {"Vzz_1e21_V_per_m2": -2.47, "asymmetry": 0.02, "isotope": "45Sc", "quadrupole_coupling_size_MHz": 13.1, "highest_NQR_line_MHz": 2.81}, "In1": {"Vzz_1e21_V_per_m2": -0.21, "asymmetry": 0.0, "Vzz_axis": "along c", "isotope": "115In", "quadrupole_coupling_size_MHz": 3.95, "highest_NQR_line_MHz": 0.659}, "In2": {"Vzz_1e21_V_per_m2": -0.01}, "Sn": {"Vzz_1e21_V_per_m2": null}}}, "structure": {"cell": {"a": 4.522, "c": 18.099}, "sites": [["Sc", "1a", 0, 0, 0], ["Sc", "1b", 0, 0, 0.5], ["Sc", "2g", 0, 0, 0.2503], ["Sc", "4i", 0, 0.5, 0.125], ["Sc", "4i", 0, 0.5, 0.3749], ["In", "1c", 0.5, 0.5, 0], ["In", "2h", 0.5, 0.5, 0.25], ["Sn", "1d", 0.5, 0.5, 0.5]], "relaxed_in": "r²SCAN", "starting_structure": "a calculated one from the Alexandria database"}, "ground_state": {"method": "r²SCAN", "program": "dft", "energy_above_hull_meV_per_atom": 16, "magnetic_order": "ferromagnetic"}, "notes_on_the_results": {"notes": ["In 10²¹ V/m², Vzz comes out as +0.05 (asymmetry 0.00) at Sn. That isn't given as a value, since it changes much with the k-points.", "At In1, a coarser mesh of k-points changes the gradient by 15%.", "At In2, a coarser mesh of k-points changes the gradient by 276%.", "By Löwdin's projections, In1's p orbital along the axis of Vzz holds 1.02 electrons, and the two across it 1.01 each on average; In2's p orbital along the axis of Vzz holds 1.03 electrons, and the two across it 1.02 each on average. These counts move charge from anions to cations, so they compare only between sites with like neighbours, and to about 0.03 electron. In our tests an imbalance of under 0.2 electron followed the gradient poorly.", "At Sc1, Sc2, Sc3, Sc4 and Sc5, a coarser mesh of k-points may change the gradient by up to a quarter, or by 0.04 × 10²¹ V/m² where it is small.", "At In2 the asymmetry comes out as 0.00, with Vzz along c, and 115In's coupling and highest NQR line as 0.113 and 0.019 MHz. Only Vzz is given as a value, and it shows only that the gradient is near zero, since in a metal so small a one may be mostly the k-mesh's noise."]}, "run_times": {"this_property": ["r²SCAN single point with electric field gradients, 2 runs (16 atoms, spin-polarised): 45 s (256 k-points) and 1.9 min (512 k-points) on 16 vCPUs (AMD EPYC).", "r²SCAN single point (16 atoms, 576 k-points, spin-polarised): 78 s on 16 vCPUs (AMD EPYC).", "Together these used 64 vCPU-minutes."]}}